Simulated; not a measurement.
{"formula": "CsCuO", "space_group": "Cmcm", "property": "phonon spectrum", "method": {"name": "harmonic phonons by finite displacements in r²SCAN+rVV10", "program": "The DFT code for the forces and phonopy 4.13 for the interpolation, with our own scripts for the force constants and sums", "known_error": "In our tests of r²SCAN on insulators without moments, the highest optical frequency at Γ, without any longitudinal shift, was typically 1.3% from the measured one (91 crystals) and the entropy at 298 K 1.2% (62), with nine in ten within about 6 and 4%, but one soft polar mode was 30% too low."}, "notes": ["The force constants are from frozen waves at 9 distinct wavevectors, on a superlattice that is at least 11 Å across.", "The LO–TO splitting is from Born charges and ε∞ found by perturbation theory with r²SCAN.", "The optical frequencies at Γ are without the shift of the longitudinal modes.", "The sums over the modes are given whether or not the crystal survives to each temperature, and leave out anharmonicity and thermal expansion.", "An instability between the calculated wavevectors could be missed, as could a weak one to a uniform strain.", "The Debye temperature is that of a Debye spectrum with the same mean frequency, and can lie far from the usual one, which rests on the sound waves.", "Wavevectors q are in the reciprocal axes of the conventional cell. After ≡ comes the shortest equivalent one.", "The remaining notes are on the crystal's structure and ground state.", "r²SCAN+rVV10 puts Cu's and Ag's filled d levels too high, so such a compound's gap is typically 0.8 to 1.5 eV too narrow, and can close."], "caution": "Some of these results are doubtful; see the notes after them.", "values": {"has_imaginary_modes": false, "highest_frequency_cm-1": 657, "optical_frequencies_at_gamma_cm-1": [44, 50, 68, 72, 97, 98, 120, 152, 158, 250, 267, 491, 556, 571, 633], "highest_longitudinal_frequency_at_gamma_cm-1": 657, "frequencies_at_zone_boundary_cm-1": {"q = (1/2, 1/2, 0)": [23, 28, 39, 50, 58, 71, 86, 96, 102, 121, 158, 194, 250, 286, 492, 557, 571, 637], "q = (1, 0, 0) ≡ (0, 1, 0)": [25, 31, 34, 46, 53, 53, 79, 94, 103, 120, 154, 159, 251, 267, 492, 562, 571, 652], "q = (1, 0, 1/2) ≡ (0, 1, 1/2)": [36, 36, 44, 44, 66, 66, 96, 96, 101, 101, 178, 178, 224, 224, 532, 532, 597, 597], "q = (0, 0, 1/2)": [38, 38, 51, 51, 58, 58, 100, 100, 103, 103, 179, 179, 224, 224, 533, 533, 603, 603], "q = (1/2, 1/2, 1/2)": [40, 40, 57, 57, 76, 76, 94, 94, 104, 104, 178, 178, 247, 247, 533, 533, 596, 596]}, "dispersion_cm-1": {"(ζ, 0, 0)": {"ζ = 0": [0, 0, 0, 44, 50, 68, 72, 98, 120, 125, 152, 158, 250, 290, 491, 556, 571, 633], "ζ = 1/4*": [6, 13, 44, 46, 47, 67, 77, 100, 119, 121, 158, 171, 250, 291, 492, 557, 571, 632], "ζ = 1/2*": [22, 26, 40, 49, 66, 71, 78, 99, 103, 121, 158, 192, 250, 288, 492, 558, 572, 635], "ζ = 3/4*": [25, 34, 44, 52, 54, 63, 81, 95, 97, 121, 159, 175, 251, 275, 492, 560, 571, 645], "ζ = 1": [25, 31, 34, 46, 53, 53, 79, 94, 103, 120, 154, 159, 251, 267, 492, 562, 571, 652]}, "(0, ζ, 0)": {"ζ = 0": [0, 0, 0, 44, 50, 68, 72, 97, 120, 125, 152, 158, 252, 267, 491, 556, 571, 657], "ζ = 1/4*": [8, 10, 22, 42, 51, 67, 67, 99, 120, 122, 152, 158, 252, 267, 491, 557, 571, 656], "ζ = 1/2*": [16, 20, 37, 41, 53, 58, 66, 102, 114, 120, 153, 158, 251, 267, 492, 559, 571, 654], "ζ = 3/4*": [22, 29, 33, 50, 51, 53, 71, 103, 103, 120, 153, 159, 251, 267, 492, 561, 571, 653], "ζ = 1": [25, 31, 34, 46, 53, 53, 79, 94, 103, 120, 154, 159, 251, 267, 492, 562, 571, 652]}, "(0, 0, ζ)": {"ζ = 0": [0, 0, 0, 50, 68, 69, 72, 97, 98, 120, 152, 159, 250, 267, 491, 556, 601, 633], "ζ = 1/8*": [9, 10, 26, 51, 67, 69, 79, 97, 97, 115, 156, 162, 245, 264, 495, 554, 600, 630], "ζ = 1/4": [18, 24, 42, 54, 60, 65, 95, 97, 101, 108, 149, 182, 229, 256, 505, 550, 598, 622], "ζ = 3/8*": [27, 40, 49, 50, 56, 63, 95, 98, 103, 113, 154, 204, 206, 242, 519, 544, 598, 612], "ζ = 1/2": [38, 38, 51, 51, 58, 58, 100, 100, 103, 103, 179, 179, 224, 224, 533, 533, 603, 603]}}, "density_of_states": {"bin_width_cm-1": 40, "percent_of_modes": [10, 24, 20, 5, 5, 6, 6, 1, 0, 0, 0, 0, 4, 7, 6, 5, 1]}, "mean_frequency_cm-1": 211, "mean_frequency_by_element_cm-1": {"Cs": 59, "Cu": 179, "O": 395}, "debye_temperature_of_the_mean_frequency_K": 405, "widest_gap_cm-1": 200, "branch_groups": [{"branches": 10, "range_cm-1": [0, 125], "kinetic_energy_percent": {"Cs": 60, "Cu": 33}}, {"branches": 4, "range_cm-1": [148, 291], "kinetic_energy_percent": {"Cu": 51, "O": 48}}, {"branches": 2, "range_cm-1": [491, 562], "kinetic_energy_percent": {"O": 98}}, {"branches": 2, "range_cm-1": [571, 657], "kinetic_energy_percent": {"O": 69, "Cu": 31}}], "zero_point_energy_meV_per_atom": 39.3, "vibrational_free_energy_meV_per_atom": {"50 K": 38, "100 K": 31, "200 K": 6, "298 K": -28, "600 K": -174, "1000 K": -425}, "vibrational_entropy_J_per_K_mol_atoms": {"50 K": 8.1, "100 K": 17.2, "200 K": 29.4, "298 K": 37.7, "600 K": 53.9, "1000 K": 66.3}, "isochoric_heat_capacity_J_per_K_mol_atoms": {"50 K": 10.5, "100 K": 15.5, "200 K": 19.7, "298 K": 21.9, "600 K": 24.0, "1000 K": 24.6}, "isochoric_specific_heat_at_298_K_J_per_g_K": 0.309, "mean_on_site_force_constant_N_per_m": {"Cs": 33, "Cu": 215, "O": 182}, "rms_displacement_along_one_axis_at_298_K_Å": null, "rms_displacement_along_one_axis_at_0_K_Å": {"Cs": 0.051, "Cu": 0.051, "O": 0.068}, "rms_displacement_by_axis_at_298_K_Å": null}, "structure": {"cell": {"a": 5.958, "b": 10.303, "c": 4.925}, "sites": [["Cs", "4c", 0, 0.317, 0.25], ["Cu", "4a", 0, 0, 0], ["O", "4c", 0, 0.8709, 0.25]], "relaxed_in": "r²SCAN+rVV10", "starting_structure": "a measured one from the Crystallography Open Database"}, "ground_state": {"method": "r²SCAN+rVV10", "program": "dft", "energy_above_hull_meV_per_atom": 0, "magnetic_order": "none"}, "notes_on_the_results": {"notes": ["The zone's boundary is listed only where a wave doubles the cell. The softest mode there has 46% of its kinetic energy on Cs, 44% on Cu and 10% on O, and moves the atoms mostly along c.", "In the interpolation, a few waves near zero frequency give 15% of the atoms' mass-weighted mean square displacement when warm. So the displacements at 298 K are unsettled and may be far off, and those at 0 K and the sums at 50 to 200 K are less sure than the rest.", "The dispersion's lines are in the reciprocal axes of the conventional cell, and run from Γ up to the wave that doubles the primitive cell. A point with * is interpolated, which is least sure for the lowest branches, and can make a real mode imaginary. At ζ = 0 the longitudinal modes have their shift for that direction. Here the interpolation may well make the lowest modes too soft."]}, "run_times": {"this_property": ["r²SCAN+rVV10 single point (6 atoms, 256 k-points): 12 s on 4 vCPUs (AMD EPYC).", "r²SCAN+rVV10 single point, 43 runs: from 7 s (6 atoms, 256 k-points) to 30 s (24 atoms, 64 k-points) on 16 vCPUs (AMD EPYC), summing to 11 min.", "r²SCAN DFPT permittivity and Born charges with their ground state (6 atoms, 160 k-points, further k-points of its own for the field's response): 12 s on 16 vCPUs (AMD EPYC).", "phonopy, phonon spectrum and thermal properties from given force constants (6 atoms): 1 s on 4 vCPUs (Intel Xeon).", "phonopy, phonon density of states from given force constants (6 atoms): 1 s on 4 vCPUs (Intel Xeon).", "phonopy, phonon dispersion from given force constants (6 atoms): 1 s on 4 vCPUs (Intel Xeon).", "Together these used 3.1 vCPU-hours."]}}